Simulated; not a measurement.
{"formula": "NbRuCuSn", "space_group": "F-43m", "property": "refractive index and optical absorption", "method": {"name": "r²SCAN by independent particles, moved to HSE06's gap, without excitons, local fields, phonons or spin–orbit coupling", "program": "dft", "known_error": "In our tests on 54 crystals with direct gaps over 1.2 eV, it missed the refractive index measured below the gap by 3% on average, while Abbe numbers were about a quarter too high, and absorption near the edge was often only half the measured."}, "notes": ["The onsets share the error of HSE06's gap. In our tests on 13 compounds of Ru, Rh or Os without moments, to which it gave under 2.3 eV, HSE06's gap was always wider than the measured one, by 0.35 eV on average.", "The remaining notes are on the crystal's structure and ground state.", "In an intermetallic compound, boride, carbide or silicide of a transition metal, the gap in r²SCAN can be too wide as well as too narrow."], "caution": "Some of these results are doubtful; see the notes after them.", "values": {"refractive_index_at_long_wavelengths": 5.13, "electronic_permittivity": 26.3, "refractive_index_at_589_nm": 5.53, "abbe_number": null, "onset_of_direct_absorption_at_1_per_μm_eV": 1.45, "onset_above_band_gap_eV": 0.84, "onset_of_direct_absorption_at_10_per_μm_eV": 1.5, "direct_absorption_at_589_nm_per_μm": 79, "efficiency_of_an_ideal_solar_cell_0.5_μm_thick_by_direct_absorption_percent": 9.3}, "structure": {"cell": {"a": 6.324}, "sites": [["Nb", "4a", 0, 0, 0], ["Ru", "4c", 0.25, 0.25, 0.25], ["Cu", "4d", 0.75, 0.75, 0.75], ["Sn", "4b", 0.5, 0.5, 0.5]], "relaxed_in": "r²SCAN", "starting_structure": "a calculated one from the Open Quantum Materials Database"}, "ground_state": {"method": "r²SCAN", "program": "dft", "energy_above_hull_meV_per_atom": 105, "magnetic_order": "none"}, "notes_on_the_results": {"notes": ["Every transition is moved up by 0.41 eV, which makes the least direct gap 1.40 eV, as in HSE06. The band gap in HSE06 is 0.61 eV, and without phonons nothing is absorbed between the two.", "The transition across r²SCAN's least direct gap, at L, is weak: its Kane energy 2|p|²/m is 0.15 eV, as a mean over polarisations. That is summed over the 2 transitions within about 0.03 eV of the lowest. The first transition at that point whose mean Kane energy is 1 eV or more lies 0.52 eV higher. But absorption is strong just above that gap, so the transition across the least direct gap doesn't describe the edge.", "Up to 8 eV, the mean ε₂, smoothed by 0.1 eV, has peaks of 46 at 2.0 eV, 30 at 3.8 eV and 8.9 at 7.3 eV.", "Light of 589 nm lies above the direct gap, so the index there is the real part of a complex one, which we haven't tested and which can change fast with the wavelength. The index doesn't rise from 656 nm to 486, where it is 7.31 and 3.12, so it has no Abbe number.", "Sunlight (AM1.5G) offers 62.0 mA/cm² above the band gap of 0.61 eV, of which a film 500 nm thick on a mirror, with no reflection at its front, absorbs 31.5 by direct transitions. With only the radiative loss of a perfect absorber with that gap, a film's efficiency would be 9.3%. With so indirect a gap a real film also absorbs with a phonon's help, as silicon does, and could be far more efficient."]}, "run_times": {"this_property": ["HSE06 single point with band energies (4 atoms, 6×6×6 k-mesh, bands at 3 k-points): 15 s on 16 vCPUs (AMD EPYC).", "r²SCAN single point with independent-particle optics (4 atoms, 8×8×8 k-mesh, 55 bands, k·p interpolation between the k-points): 21 s on 4 vCPUs (AMD EPYC).", "r²SCAN single point with independent-particle optics (4 atoms, 8×8×8 k-mesh, 1 k-point for the optics, 17 empty bands): 8 s on 4 vCPUs (AMD EPYC).", "Together these used 5.9 vCPU-minutes."]}}